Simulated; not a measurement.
{"formula": "Cr3Co2N", "space_group": "P4_132", "property": "plasma frequency and Fermi velocity", "method": {"name": "r²SCAN", "program": "The DFT code and BoltzTraP2 26.3.1", "known_error": "In our tests on 28 metals, its plasma frequencies missed the measured ones by 13% in the median and were mostly too high, most of all in the magnets Fe and FeSn, at 1.7 and 2.6 times the measured."}, "notes": ["BoltzTraP2 interpolated the bands from 540 irreducible k-points. The sums over the Fermi surface are at 300 K, without spin–orbit coupling, averaged over magnetic domains. The plasma frequency is Drude's, unscreened. All electrons are taken to have one mean free path λ, which isn't calculated. Correlations that make electrons heavier are left out.", "These are the figures of the magnetic order that is given, and can change much with that order.", "The remaining notes are on the crystal's structure and ground state.", "r²SCAN can give a metal moments that are too large, or that the real one lacks, and can choose the wrong order.", "r²SCAN puts the magnetic metals Cr, Fe and Co too low in energy beside many of their compounds, so this crystal's energy above the hull may be too high."], "caution": "The crystal's structure or ground state is in some doubt; see the notes after the results.", "values": {"plasma_frequency_eV": 1.28, "rms_fermi_velocity_1e5_m_per_s": 1.18, "resistivity_times_mean_free_path_1e-16_ohm_m2": 39.1, "spin_polarisation_of_current_percent": 51}, "structure": {"cell": {"a": 6.387}, "sites": [["Cr", "12d", 0.125, 0.2109, 0.4609], ["Co", "8c", 0.0747, 0.0747, 0.0747], ["N", "4a", 0.375, 0.375, 0.375]], "relaxed_in": "r²SCAN", "starting_structure": "a calculated one from the Alexandria database"}, "ground_state": {"method": "r²SCAN", "program": "dft", "energy_above_hull_meV_per_atom": 152, "magnetic_order": "ferrimagnetic"}, "notes_on_the_results": {"notes": ["The mean plasma frequency is 1.11 eV for the majority spin and 0.63 eV for the minority spin, which add in squares. In these sums the two spins have 0.28 and 0.21 states per eV and atom, with root-mean-square velocities of 1.36 and 0.89 × 10⁵ m/s. With one relaxation time, the current's spin polarisation is 51%, in favour of the majority spin.", "The remaining notes are on the crystal's structure and ground state.", "A non-collinear magnetic order, of which none was calculated, is likely to be lower.", "In its magnetic order, a distortion strains the crystal by up to 0.3% and shifts atoms by up to 0.04 Å, which is averaged out in the structure that is given."]}, "run_times": {"this_property": ["r²SCAN single point with band energies, 12 runs (24 atoms, 320 k-points, spin-polarised): from 41 s (bands at 36 k-points) to 4.7 min (bands at 160 k-points) on 16 vCPUs, summing to 26 min.", "BoltzTraP2, band interpolation and Boltzmann transport, 4 runs (24 atoms, 26 bands): from 6 s (36 irreducible k-points) to 11 s (540 irreducible k-points) on 4 vCPUs (Intel Xeon), summing to 31 s.", "Together these used 7.0 vCPU-hours."]}}